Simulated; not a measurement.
{"material": "amorphous Sc₂O₃ on Ge", "family": "amorphous insulators on silicon, germanium and other cubic channels", "design": {"channel": "Ge", "host": "Sc", "guest": null, "share": 0.4, "nitrogen": 0}, "what": "one periodic stack of amorphous Sc₂O₃ and Ge(001), with two interfaces", "formula": "Sc52Ge88O94", "method": "A stack is periodic, with two abrupt interfaces on Ge(001), and has no native oxide, interlayer, hydrogen or fixed charge. The insulator has just enough extra anions to take the electrons of the faces' cut bonds. The insulator was melted and quenched between the faces by the learned potential PET-MAD, with every mass set to 25 u, under restraints that keep the channel whole, its back bonds free of anions, the anions apart and the film unpolarised. Then r²SCAN relaxed it for up to about eight steps at one k-point, with the channel's inner planes held, and lined up the two sides by the potentials at their atoms. The insulator's edges are medians over 6 cells of the glass alone, which PET-MAD quenched and r²SCAN relaxed. They are from PBE0 with 1/ε∞ of exact exchange, in one snapshot of PET-MAD's zero-point and 300 K vibrations. The channel's edges are HSE06's at r²SCAN's lattice, with the valence edge raised as spin–orbit coupling raises r²SCAN's. The code is our DFT code, but for the channel's lattice and spin–orbit shift and the glass's ε∞, which are VASP's.", "check_against_measurements": {"summary": "This method failed its check, against internal photoemission from one group on 12 channels and photoemission from seven groups on silicon. Between channels, a change in the insulator's conduction edge over the channel's valence edge was 0.68 eV off (root mean square), where 0.5 was allowed and predicting no change gives 0.70. A change of insulator was 0.69 eV off for electrons, against 0.64, and 0.87 for holes, against 0.92. Without silica, both were about twice as far off as predicting no change. Against internal photoemission, the conduction edges of insulators other than silica lay 0.5 eV too low on silicon, on average, and 0.5 eV too high on germanium. Barriers for holes were 0.7 eV too high on average, and Al₂O₃'s and HfO₂'s on silicon 0.9 to 2.3 eV too high. Nine of the alloy channels weren't compared, SiGe among them. The channel's gap, which the barrier for electrons subtracts, is unchecked, as are the density, the permittivity and the bonds.", "properties": {}}, "caveats": ["The potential feels no long-range field, and it sets where the ions near the interface end up, and so the interface's dipole. Melting eight pairs again in r²SCAN moved their mean barriers by up to 0.7 eV, and the standard errors leave that out.", "A stack has a gap if r²SCAN gives it over 0.3 eV at its one k-point. The others are averaged in, and the mean is unsound if they are the majority.", "By our own rule, a cell is partly crystallised if its cations' strongest Bragg peak is over half a perfect crystal's. Glassy ones have 0.15 to 0.4 of it, and some lie between.", "The hybrid's gaps of these glasses can miss those of real films by about 2 eV either way. Silica's is 9.9 eV against a measured 8.9 (Afanas'ev and Stesmans, 2000)."], "this_stack": {"electron_barrier_ev": 2.451, "hole_barrier_ev": 2.708, "r2scan_gap_at_one_k_point_ev": 0.823}, "mean_of_all_stacks": {"electron_barrier_ev": 2.438, "hole_barrier_ev": 2.721, "percent_with_a_gap": 90.0}, "partly_crystallised": false, "strongest_bragg_peak_of_the_cations": 0.218, "mean_atom_of_the_channel_faces": {"bonds_to_insulator_anions": 2.062, "bonds_to_insulator_cations": 0.062, "bonds_along_the_face": 0.0, "share_with_under_four_bonds": 0.0}, "largest_force_left_ev_angstrom": 0.069, "quench_ps": 13.8, "structure_from_learned_potential": {"lattice_angstrom": [[11.361, 0.0, 0.0], [0.0, 11.361, 0.0], [0.0, 0.0, 31.083]], "sites_fractional": [["Ge", 0.0186, 0.022, 0.457], ["Ge", 0.2282, 0.2306, 0.4662], ["Ge", 0.9782, 0.5091, 0.4602], ["Ge", 0.2922, 0.7822, 0.4666], ["Ge", 0.5134, 0.995, 0.4675], ["Ge", 0.7427, 0.2358, 0.4637], ["Ge", 0.5065, 0.5109, 0.4521], ["Ge", 0.7319, 0.7299, 0.4468], ["Ge", 0.1126, 0.3704, 0.4185], ["Ge", 0.3765, 0.1223, 0.4192], ["Ge", 0.1405, 0.8783, 0.4171], ["Ge", 0.3669, 0.6323, 0.4129], ["Ge", 0.6361, 0.3731, 0.4127], ["Ge", 0.8691, 0.1223, 0.4121], ["Ge", 0.6211, 0.884, 0.4104], ["Ge", 0.8793, 0.6266, 0.4056], ["Ge", 0.9969, 0.2494, 0.3675], ["Ge", 0.2559, 0.0032, 0.368], ["Ge", 0.0101, 0.7582, 0.3673], ["Ge", 0.2419, 0.4963, 0.3697], ["Ge", 0.5008, 0.2481, 0.3696], ["Ge", 0.7507, 0.9997, 0.3651], ["Ge", 0.497, 0.7513, 0.3662], ["Ge", 0.7508, 0.4992, 0.3641], ["Ge", 0.125, 0.125, 0.3198], ["Ge", 0.375, 0.375, 0.3198], ["Ge", 0.125, 0.625, 0.3198], ["Ge", 0.375, 0.875, 0.3198], ["Ge", 0.625, 0.125, 0.3198], ["Ge", 0.875, 0.375, 0.3198], ["Ge", 0.625, 0.625, 0.3198], ["Ge", 0.875, 0.875, 0.3198], ["Ge", 0.0, 0.0, 0.2741], ["Ge", 0.25, 0.25, 0.2741], ["Ge", 0.0, 0.5, 0.2741], ["Ge", 0.25, 0.75, 0.2741], ["Ge", 0.5, 0.0, 0.2741], ["Ge", 0.75, 0.25, 0.2741], ["Ge", 0.5, 0.5, 0.2741], ["Ge", 0.75, 0.75, 0.2741], ["Ge", 0.125, 0.375, 0.2284], ["Ge", 0.375, 0.125, 0.2284], ["Ge", 0.125, 0.875, 0.2284], ["Ge", 0.375, 0.625, 0.2284], ["Ge", 0.625, 0.375, 0.2284], ["Ge", 0.875, 0.125, 0.2284], ["Ge", 0.625, 0.875, 0.2284], ["Ge", 0.875, 0.625, 0.2284], ["Ge", 0.0, 0.25, 0.1827], ["Ge", 0.25, 0.0, 0.1827], ["Ge", 0.0, 0.75, 0.1827], ["Ge", 0.25, 0.5, 0.1827], ["Ge", 0.5, 0.25, 0.1827], ["Ge", 0.75, 0.0, 0.1827], ["Ge", 0.5, 0.75, 0.1827], ["Ge", 0.75, 0.5, 0.1827], ["Ge", 0.125, 0.125, 0.1371], ["Ge", 0.375, 0.375, 0.1371], ["Ge", 0.125, 0.625, 0.1371], ["Ge", 0.375, 0.875, 0.1371], ["Ge", 0.625, 0.125, 0.1371], ["Ge", 0.875, 0.375, 0.1371], ["Ge", 0.625, 0.625, 0.1371], ["Ge", 0.875, 0.875, 0.1371], ["Ge", 0.0052, 0.9995, 0.0897], ["Ge", 0.2489, 0.2482, 0.0914], ["Ge", 0.0065, 0.5011, 0.0882], ["Ge", 0.2523, 0.7466, 0.0885], ["Ge", 0.5074, 0.998, 0.0909], ["Ge", 0.7469, 0.2508, 0.0892], ["Ge", 0.4983, 0.5023, 0.0897], ["Ge", 0.7583, 0.7482, 0.0896], ["Ge", 0.1458, 0.3836, 0.0433], ["Ge", 0.3832, 0.1279, 0.0482], ["Ge", 0.14, 0.8826, 0.0419], ["Ge", 0.3733, 0.6176, 0.0403], ["Ge", 0.622, 0.3816, 0.0424], ["Ge", 0.8774, 0.1245, 0.0452], ["Ge", 0.6378, 0.8766, 0.0446], ["Ge", 0.8973, 0.6443, 0.0406], ["Ge", 0.9913, 0.2723, 0.0044], ["Ge", 0.2988, 0.9828, 0.9984], ["Ge", 0.0106, 0.79, 0.9883], ["Ge", 0.2727, 0.4834, 0.9837], ["Ge", 0.4748, 0.2677, 0.9992], ["Ge", 0.7773, 0.9839, 0.9959], ["Ge", 0.503, 0.7603, 0.001], ["Ge", 0.771, 0.5026, 0.0023], ["O", 0.486, 0.2663, 0.876], ["O", 0.2603, 0.7543, 0.5212], ["O", 0.8441, 0.3605, 0.6104], ["O", 0.4093, 0.8767, 0.9786], ["O", 0.5969, 0.1974, 0.4806], ["O", 0.9444, 0.4336, 0.8664], ["O", 0.0917, 0.1968, 0.6997], ["O", 0.3493, 0.5514, 0.9365], ["O", 0.2528, 0.0489, 0.8584], ["O", 0.9648, 0.9584, 0.6816], ["O", 0.1883, 0.9279, 0.6453], ["Sc", 0.1714, 0.3669, 0.7212], ["Sc", 0.783, 0.0258, 0.8001], ["O", 0.4231, 0.8341, 0.705], ["O", 0.0053, 0.1437, 0.6135], ["Sc", 0.8609, 0.5405, 0.8217], ["O", 0.005, 0.0088, 0.7792], ["Sc", 0.9894, 0.5898, 0.7291], ["O", 0.1892, 0.5511, 0.7264], ["Sc", 0.828, 0.8821, 0.5402], ["O", 0.5185, 0.1812, 0.9558], ["O", 0.2514, 0.7094, 0.6622], ["O", 0.0982, 0.5797, 0.485], ["Sc", 0.2715, 0.8685, 0.7958], ["Sc", 0.3832, 0.4218, 0.8877], ["Sc", 0.5592, 0.3402, 0.8205], ["O", 0.8404, 0.855, 0.8086], ["Sc", 0.6883, 0.1349, 0.688], ["Sc", 0.8433, 0.2566, 0.8377], ["Sc", 0.6513, 0.6016, 0.7336], ["O", 0.8963, 0.8949, 0.974], ["O", 0.7853, 0.7483, 0.4999], ["Sc", 0.628, 0.689, 0.6154], ["Sc", 0.9607, 0.1608, 0.5414], ["O", 0.1287, 0.8646, 0.8348], ["O", 0.2526, 0.2989, 0.8885], ["O", 0.8189, 0.0513, 0.5652], ["O", 0.4769, 0.223, 0.7846], ["O", 0.4103, 0.4531, 0.8215], ["O", 0.1045, 0.1368, 0.4854], ["Sc", 0.1993, 0.5593, 0.7957], ["Sc", 0.366, 0.8858, 0.6468], ["O", 0.3584, 0.3479, 0.9727], ["O", 0.4661, 0.9951, 0.6008], ["O", 0.7839, 0.5989, 0.5829], ["O", 0.8666, 0.073, 0.8545], ["O", 0.9779, 0.4132, 0.7112], ["Sc", 0.624, 0.1603, 0.9049], ["O", 0.7799, 0.016, 0.7326], ["Sc", 0.3999, 0.1562, 0.7306], ["O", 0.6527, 0.4172, 0.7203], ["Sc", 0.9731, 0.3016, 0.6545], ["O", 0.6294, 0.4189, 0.5463], ["Sc", 0.1623, 0.6222, 0.5399], ["Sc", 0.2059, 0.6365, 0.9144], ["O", 0.6168, 0.9441, 0.8033], ["O", 0.0245, 0.225, 0.8472], ["O", 0.3046, 0.2662, 0.5137], ["Sc", 0.3389, 0.1492, 0.9006], ["O", 0.5824, 0.978, 0.5183], ["O", 0.4211, 0.8651, 0.4831], ["Sc", 0.5006, 0.4142, 0.6871], ["O", 0.1564, 0.3876, 0.7881], ["Sc", 0.5059, 0.0768, 0.8219], ["Sc", 0.7054, 0.5764, 0.5262], ["Sc", 0.4521, 0.5168, 0.5714], ["O", 0.5616, 0.5035, 0.6269], ["O", 0.2676, 0.5294, 0.5795], ["Sc", 0.9026, 0.0988, 0.9168], ["Sc", 0.9491, 0.1047, 0.7289], ["Sc", 0.502, 0.2926, 0.5258], ["O", 0.6317, 0.6105, 0.4643], ["O", 0.3491, 0.3249, 0.7095], ["O", 0.67, 0.8464, 0.5767], ["O", 0.4798, 0.5802, 0.7103], ["O", 0.098, 0.7747, 0.9406], ["Sc", 0.4997, 0.8316, 0.5531], ["Sc", 0.6879, 0.7731, 0.8147], ["Sc", 0.2272, 0.3311, 0.5759], ["Sc", 0.1834, 0.9133, 0.9002], ["O", 0.9253, 0.8447, 0.5921], ["O", 0.5711, 0.7377, 0.9497], ["Sc", 0.0046, 0.8223, 0.7886], ["Sc", 0.1607, 0.5669, 0.6385], ["O", 0.9476, 0.7694, 0.7296], ["Sc", 0.6606, 0.3513, 0.6055], ["Sc", 0.9007, 0.6873, 0.6184], ["O", 0.8417, 0.2475, 0.5074], ["Sc", 0.6548, 0.6273, 0.9043], ["O", 0.7273, 0.0202, 0.6434], ["O", 0.8713, 0.496, 0.5031], ["O", 0.7607, 0.5217, 0.9449], ["O", 0.4959, 0.0243, 0.8868], ["Sc", 0.8989, 0.0053, 0.6233], ["Sc", 0.3367, 0.6811, 0.718], ["Sc", 0.1723, 0.101, 0.6496], ["Sc", 0.809, 0.8526, 0.7056], ["O", 0.6035, 0.62, 0.7932], ["Sc", 0.5388, 0.9147, 0.7426], ["O", 0.4453, 0.4635, 0.5016], ["O", 0.345, 0.0877, 0.6722], ["O", 0.0219, 0.6553, 0.6654], ["O", 0.3355, 0.6961, 0.7904], ["Sc", 0.6426, 0.0333, 0.5826], ["O", 0.0281, 0.6238, 0.795], ["O", 0.0341, 0.5859, 0.5843], ["O", 0.5704, 0.2589, 0.6568], ["O", 0.5595, 0.7578, 0.8637], ["O", 0.8593, 0.2082, 0.7748], ["O", 0.4625, 0.7637, 0.6126], ["O", 0.8797, 0.3867, 0.9939], ["O", 0.3149, 0.7864, 0.8938], ["O", 0.5855, 0.1993, 0.5757], ["Sc", 0.4705, 0.8521, 0.9079], ["Sc", 0.1219, 0.3638, 0.8524], ["Sc", 0.4291, 0.1686, 0.6188], ["O", 0.3921, 0.9926, 0.7768], ["O", 0.1756, 0.8255, 0.7452], ["O", 0.6709, 0.7864, 0.7409], ["O", 0.9901, 0.2416, 0.9478], ["O", 0.4127, 0.3429, 0.5836], ["O", 0.8397, 0.2293, 0.6908], ["O", 0.0406, 0.008, 0.9023], ["O", 0.7423, 0.0504, 0.9455], ["O", 0.5491, 0.0723, 0.718], ["Sc", 0.8835, 0.3872, 0.9252], ["O", 0.556, 0.6547, 0.55], ["Sc", 0.467, 0.6175, 0.8298], ["O", 0.1356, 0.5235, 0.9591], ["O", 0.2563, 0.1777, 0.6013], ["Sc", 0.0587, 0.0579, 0.8394], ["O", 0.6622, 0.1656, 0.8351], ["O", 0.0537, 0.3251, 0.5522], ["Sc", 0.9296, 0.4447, 0.5627], ["O", 0.827, 0.5522, 0.7542], ["O", 0.139, 0.3922, 0.6438], ["O", 0.7752, 0.6524, 0.8569], ["O", 0.9514, 0.9826, 0.5058], ["Sc", 0.0999, 0.8219, 0.6864], ["O", 0.2082, 0.5353, 0.8616], ["O", 0.2654, 0.0319, 0.9459], ["O", 0.7494, 0.394, 0.8107], ["O", 0.7597, 0.7248, 0.6594], ["O", 0.7839, 0.2601, 0.9036], ["Sc", 0.8141, 0.3645, 0.7419], ["O", 0.5445, 0.5173, 0.881]]}, "structure_after_r2scan": {"lattice_angstrom": [[11.361, 0.0, 0.0], [0.0, 11.361, 0.0], [0.0, 0.0, 31.083]], "sites_fractional": [["Ge", 0.0109, 0.0216, 0.4564], ["Ge", 0.22, 0.228, 0.4631], ["Ge", 0.9716, 0.5082, 0.4601], ["Ge", 0.2852, 0.7772, 0.4648], ["Ge", 0.504, 0.9938, 0.4653], ["Ge", 0.7355, 0.2352, 0.4624], ["Ge", 0.5008, 0.5091, 0.4507], ["Ge", 0.7248, 0.7283, 0.4464], ["Ge", 0.1059, 0.3708, 0.4182], ["Ge", 0.3717, 0.1232, 0.4183], ["Ge", 0.1346, 0.8789, 0.4174], ["Ge", 0.3631, 0.63, 0.412], ["Ge", 0.632, 0.3738, 0.4125], ["Ge", 0.864, 0.1221, 0.4116], ["Ge", 0.6175, 0.8842, 0.4105], ["Ge", 0.8747, 0.6278, 0.406], ["Ge", 0.9946, 0.2477, 0.3667], ["Ge", 0.2536, 0.0012, 0.3674], ["Ge", 0.0079, 0.7565, 0.3667], ["Ge", 0.2387, 0.4949, 0.3687], ["Ge", 0.4999, 0.2473, 0.3686], ["Ge", 0.7487, 0.9971, 0.3643], ["Ge", 0.4955, 0.75, 0.3658], ["Ge", 0.7492, 0.4982, 0.3638], ["Ge", 0.125, 0.125, 0.3198], ["Ge", 0.375, 0.375, 0.3198], ["Ge", 0.125, 0.625, 0.3198], ["Ge", 0.375, 0.875, 0.3198], ["Ge", 0.625, 0.125, 0.3198], ["Ge", 0.875, 0.375, 0.3198], ["Ge", 0.625, 0.625, 0.3198], ["Ge", 0.875, 0.875, 0.3198], ["Ge", 0.0, 0.0, 0.2741], ["Ge", 0.25, 0.25, 0.2741], ["Ge", 0.0, 0.5, 0.2741], ["Ge", 0.25, 0.75, 0.2741], ["Ge", 0.5, 0.0, 0.2741], ["Ge", 0.75, 0.25, 0.2741], ["Ge", 0.5, 0.5, 0.2741], ["Ge", 0.75, 0.75, 0.2741], ["Ge", 0.125, 0.375, 0.2284], ["Ge", 0.375, 0.125, 0.2284], ["Ge", 0.125, 0.875, 0.2284], ["Ge", 0.375, 0.625, 0.2284], ["Ge", 0.625, 0.375, 0.2284], ["Ge", 0.875, 0.125, 0.2284], ["Ge", 0.625, 0.875, 0.2284], ["Ge", 0.875, 0.625, 0.2284], ["Ge", 0.0, 0.25, 0.1827], ["Ge", 0.25, 0.0, 0.1827], ["Ge", 0.0, 0.75, 0.1827], ["Ge", 0.25, 0.5, 0.1827], ["Ge", 0.5, 0.25, 0.1827], ["Ge", 0.75, 0.0, 0.1827], ["Ge", 0.5, 0.75, 0.1827], ["Ge", 0.75, 0.5, 0.1827], ["Ge", 0.125, 0.125, 0.1371], ["Ge", 0.375, 0.375, 0.1371], ["Ge", 0.125, 0.625, 0.1371], ["Ge", 0.375, 0.875, 0.1371], ["Ge", 0.625, 0.125, 0.1371], ["Ge", 0.875, 0.375, 0.1371], ["Ge", 0.625, 0.625, 0.1371], ["Ge", 0.875, 0.875, 0.1371], ["Ge", 0.0025, 0.0004, 0.0901], ["Ge", 0.2471, 0.2478, 0.0916], ["Ge", 0.0062, 0.4996, 0.0882], ["Ge", 0.2517, 0.7462, 0.0892], ["Ge", 0.5045, 0.9996, 0.0913], ["Ge", 0.7464, 0.2508, 0.0898], ["Ge", 0.4962, 0.5039, 0.0907], ["Ge", 0.7574, 0.7483, 0.0902], ["Ge", 0.1403, 0.3776, 0.042], ["Ge", 0.3781, 0.1266, 0.0474], ["Ge", 0.1351, 0.8804, 0.0431], ["Ge", 0.3678, 0.6144, 0.0404], ["Ge", 0.6186, 0.3814, 0.0444], ["Ge", 0.8717, 0.1213, 0.0446], ["Ge", 0.632, 0.8745, 0.0456], ["Ge", 0.8927, 0.6397, 0.0408], ["Ge", 0.9837, 0.2684, 0.0037], ["Ge", 0.2893, 0.9808, 0.9985], ["Ge", 0.0036, 0.7861, 0.9911], ["Ge", 0.2654, 0.4812, 0.9848], ["Ge", 0.4755, 0.2678, 0.001], ["Ge", 0.7695, 0.9782, 0.9967], ["Ge", 0.4947, 0.7596, 0.0033], ["Ge", 0.7666, 0.498, 0.004], ["O", 0.4744, 0.2507, 0.8798], ["O", 0.2607, 0.7456, 0.52], ["O", 0.8299, 0.358, 0.6102], ["O", 0.3975, 0.8727, 0.9802], ["O", 0.59, 0.1932, 0.4786], ["O", 0.9267, 0.4203, 0.8659], ["O", 0.0727, 0.1904, 0.7001], ["O", 0.3343, 0.5481, 0.9363], ["O", 0.2392, 0.0363, 0.856], ["O", 0.9434, 0.952, 0.6817], ["O", 0.1702, 0.9252, 0.646], ["Sc", 0.1529, 0.3646, 0.7208], ["Sc", 0.763, 0.0214, 0.8002], ["O", 0.4064, 0.8278, 0.7038], ["O", 0.9887, 0.1393, 0.6139], ["Sc", 0.8425, 0.5318, 0.8217], ["O", 0.9846, 0.9992, 0.7786], ["Sc", 0.965, 0.5829, 0.7283], ["O", 0.1648, 0.5499, 0.7262], ["Sc", 0.8153, 0.8819, 0.5391], ["O", 0.5386, 0.1833, 0.9612], ["O", 0.2321, 0.7061, 0.6621], ["O", 0.0909, 0.5769, 0.4861], ["Sc", 0.2528, 0.8585, 0.7977], ["Sc", 0.3856, 0.4056, 0.8956], ["Sc", 0.5436, 0.3239, 0.8217], ["O", 0.8186, 0.8492, 0.8082], ["Sc", 0.6681, 0.1292, 0.6878], ["Sc", 0.8351, 0.2506, 0.8377], ["Sc", 0.6245, 0.5904, 0.7364], ["O", 0.8897, 0.8889, 0.977], ["O", 0.7769, 0.7455, 0.4997], ["Sc", 0.6131, 0.6883, 0.6137], ["Sc", 0.9452, 0.1563, 0.542], ["O", 0.1066, 0.8557, 0.8359], ["O", 0.2418, 0.2937, 0.8899], ["O", 0.8042, 0.0491, 0.5644], ["O", 0.4534, 0.2095, 0.7874], ["O", 0.4016, 0.438, 0.8291], ["O", 0.0993, 0.135, 0.4829], ["Sc", 0.1716, 0.5612, 0.7957], ["Sc", 0.3487, 0.8821, 0.6461], ["O", 0.3651, 0.3506, 0.9717], ["O", 0.4502, 0.993, 0.6004], ["O", 0.7693, 0.5965, 0.5822], ["O", 0.8561, 0.0685, 0.8543], ["O", 0.9545, 0.4055, 0.7136], ["Sc", 0.6129, 0.1466, 0.9057], ["O", 0.7566, 0.0078, 0.7323], ["Sc", 0.3784, 0.147, 0.7316], ["O", 0.6276, 0.4055, 0.7223], ["Sc", 0.9547, 0.2971, 0.6556], ["O", 0.6205, 0.4148, 0.5457], ["Sc", 0.1523, 0.6226, 0.5406], ["Sc", 0.188, 0.6286, 0.9146], ["O", 0.5977, 0.9343, 0.8033], ["O", 0.0173, 0.2194, 0.8409], ["O", 0.2946, 0.2637, 0.511], ["Sc", 0.3191, 0.1378, 0.8983], ["O", 0.5675, 0.9761, 0.5171], ["O", 0.412, 0.8631, 0.4799], ["Sc", 0.4798, 0.4065, 0.687], ["O", 0.1439, 0.388, 0.7881], ["Sc", 0.4863, 0.062, 0.8231], ["Sc", 0.6946, 0.5729, 0.5253], ["Sc", 0.4391, 0.5132, 0.5705], ["O", 0.5459, 0.4997, 0.6259], ["O", 0.2526, 0.5208, 0.5789], ["Sc", 0.8892, 0.0933, 0.9175], ["Sc", 0.9291, 0.0967, 0.7285], ["Sc", 0.496, 0.2895, 0.5243], ["O", 0.624, 0.6098, 0.4634], ["O", 0.3312, 0.3168, 0.7101], ["O", 0.6545, 0.8439, 0.5747], ["O", 0.4563, 0.5716, 0.7106], ["O", 0.0848, 0.7692, 0.9423], ["Sc", 0.4841, 0.8268, 0.5505], ["Sc", 0.6667, 0.7643, 0.8151], ["Sc", 0.2194, 0.3249, 0.5696], ["Sc", 0.1646, 0.9031, 0.9002], ["O", 0.9109, 0.8438, 0.5909], ["O", 0.5593, 0.7344, 0.9518], ["Sc", 0.9819, 0.8141, 0.7895], ["Sc", 0.1413, 0.5625, 0.6385], ["O", 0.93, 0.7639, 0.7297], ["Sc", 0.6458, 0.3485, 0.6055], ["Sc", 0.8858, 0.6865, 0.617], ["O", 0.8325, 0.2463, 0.5067], ["Sc", 0.6438, 0.6246, 0.9062], ["O", 0.7081, 0.0196, 0.6419], ["O", 0.8631, 0.4942, 0.5022], ["O", 0.7511, 0.5175, 0.9468], ["O", 0.478, 0.0144, 0.8888], ["Sc", 0.8805, 0.0015, 0.6235], ["Sc", 0.3156, 0.6774, 0.7185], ["Sc", 0.1559, 0.0993, 0.6493], ["Sc", 0.7894, 0.8438, 0.7065], ["O", 0.5787, 0.6108, 0.7957], ["Sc", 0.5209, 0.9078, 0.7422], ["O", 0.4392, 0.4602, 0.4999], ["O", 0.3285, 0.083, 0.6716], ["O", 0.0022, 0.6514, 0.6651], ["O", 0.3162, 0.6861, 0.7923], ["Sc", 0.6259, 0.0294, 0.5812], ["O", 0.0003, 0.6181, 0.7943], ["O", 0.0207, 0.5835, 0.5839], ["O", 0.5515, 0.2546, 0.6559], ["O", 0.5425, 0.7487, 0.8658], ["O", 0.8365, 0.1971, 0.7748], ["O", 0.4465, 0.761, 0.6105], ["O", 0.8727, 0.382, 0.9945], ["O", 0.2977, 0.7779, 0.8937], ["O", 0.5734, 0.1966, 0.5747], ["Sc", 0.4534, 0.8428, 0.9097], ["Sc", 0.1135, 0.3587, 0.8521], ["Sc", 0.414, 0.1648, 0.6183], ["O", 0.3747, 0.9794, 0.7768], ["O", 0.1607, 0.8159, 0.7459], ["O", 0.6502, 0.7739, 0.7412], ["O", 0.9785, 0.238, 0.9472], ["O", 0.4021, 0.3389, 0.5809], ["O", 0.8202, 0.2224, 0.6909], ["O", 0.0295, 0.0073, 0.9028], ["O", 0.7333, 0.033, 0.9447], ["O", 0.5288, 0.0678, 0.7186], ["Sc", 0.8675, 0.3803, 0.9253], ["O", 0.5444, 0.6508, 0.549], ["Sc", 0.446, 0.6061, 0.8345], ["O", 0.1249, 0.5195, 0.9619], ["O", 0.2412, 0.1795, 0.6014], ["Sc", 0.0411, 0.05, 0.8384], ["O", 0.6446, 0.1527, 0.8356], ["O", 0.0412, 0.3203, 0.5524], ["Sc", 0.9176, 0.4403, 0.5622], ["O", 0.8017, 0.5456, 0.754], ["O", 0.1157, 0.393, 0.6494], ["O", 0.7587, 0.6448, 0.8567], ["O", 0.943, 0.9835, 0.5055], ["Sc", 0.082, 0.8165, 0.6871], ["O", 0.1761, 0.5361, 0.8607], ["O", 0.2534, 0.0239, 0.9454], ["O", 0.7329, 0.3835, 0.8108], ["O", 0.7454, 0.7294, 0.6567], ["O", 0.7726, 0.2489, 0.9035], ["Sc", 0.7917, 0.3561, 0.7426], ["O", 0.5349, 0.5104, 0.8866]]}, "definitions": "The barrier for holes is the channel's valence edge less the insulator's, and that for electrons is the insulator's conduction edge less the channel's. By our own rule, the glass's valence edge passes over one filled level for every 20 anions, which in oxides usually puts it 0.2 to 0.7 eV under the highest, and with nitrogen can put it further. Its conduction edge passes over up to as many empty levels that are spread over fewer than ten atoms.", "run_times": ["r²SCAN and HSE06 on the channel's crystal in our DFT code (8 atoms): 44 s on 16 vCPUs (Intel Xeon).", "melt, quench and vibrations of the glass with PET-MAD, 6 runs (105 atoms): 959 to 2,937 s each on 4 vCPUs (AMD EPYC, Intel Xeon).", "r²SCAN relaxation of the glass in our DFT code, 6 runs (105 atoms): 75 to 466 s each on 16 vCPUs (AMD EPYC, Intel Xeon).", "levels of the glass in our DFT code, once with HSE06 and twice with dielectric-dependent PBE0, 6 runs (105 atoms): 253 to 497 s each on 16 vCPUs (AMD EPYC).", "melt and quench of the insulator on the channel with PET-MAD, 10 runs (234 atoms): 575 to 1,744 s each on 16 vCPUs (AMD EPYC, Intel Xeon).", "r²SCAN relaxation of the stack in our DFT code, 10 runs (234 atoms): 236 to 399 s each on 16 vCPUs (AMD EPYC, Intel Xeon)."]}